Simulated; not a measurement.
{"formula": "Ba4In2O", "space_group": "I4_1/amd", "property": "electron–phonon coupling and superconductivity", "method": {"name": "An attempt at harmonic phonons and their coupling to the electrons by linear response in r²SCAN, without spin–orbit coupling, and then at the isotropic Eliashberg equations, with an assumed μ* of 0.13, the conventional value (arXiv:cond-mat/9604124), which we take at the phonons' root mean square energy", "program": "dft"}, "notes": ["The DFT code relaxed the crystal again in r²SCAN, where its volume is the same. Linear response gave its harmonic phonons and their coupling to the electrons, on a mesh that stands for a supercell 17 Å wide. The electrons' smearing of 0.4 eV, with which the phonons were calculated, can hide a weak charge-density wave. For the sums over the Fermi surface, the phonons and their coupling were interpolated onto a much denser mesh."], "caution": "Some of these results are doubtful; see the notes after them.", "structure": {"origin_choice": 2, "cell": {"a": 5.516, "c": 30.759}, "sites": [["Ba", "8e", 0, 0.25, 0.131], ["Ba", "8e", 0, 0.25, 0.788], ["In", "8e", 0, 0.25, 0.287], ["O", "4a", 0, 0.75, 0.125]], "relaxed_in": "r²SCAN", "starting_structure": "a calculated one, made by putting other elements into a structure from the Materials Project or the Crystallography Open Database and relaxing it with the learned potential PET-OMat"}, "values": {"electron_phonon_coupling_lambda": null, "superconducting_temperature_K": null}, "ground_state": {"method": "r²SCAN", "program": "dft", "energy_above_hull_meV_per_atom": 10, "magnetic_order": "none"}, "notes_on_the_results": {"notes": ["No value is given. It is a semimetal or a poor metal, with a plasma energy of 1.0 eV in r²SCAN, whose few carriers depend too much on the functional and the mesh.", "The run's numbers follow all the same. They may be far off.", "Coupling: λ = 0.09, with 0.07 states per eV per atom at r²SCAN's Fermi level. The phonons that couple have a logarithmic mean of 6.8 meV and a root mean square of 9.3 meV, so λ⟨ω²⟩ = 8 meV². That product goes inversely as the mass of the atoms that move, so it weighs light atoms most, and compares the strength of scattering only between crystals of like masses. The highest phonon is 33.4 meV.", "Phonons under 6.6 meV give half of λ. By wavevector, the 5% of the zone that couples most strongly gives half. The three lowest of the 42 branches give 9%. By the atoms that move, Ba gives 0.06, In gives 0.03 and O gives 0.00.", "Transition: the isotropic Eliashberg equations give none down to 0.1 K with an assumed repulsion of μ* = 0.13, or even 0.10.", "The coupling makes the electrons 1 + λ = 1.09 times as heavy, and with that their heat capacity over the temperature is γ = 1.24 mJ/(mol K²) per formula unit. The bands alone give a plasma energy of E = 1.0 eV and a Fermi speed of v = 0.44 × 10⁶ m/s, in the mean over directions. With no isotropic transition, no gap, penetration depth or coherence length is given.", "With an eighth of the points on the mesh for the Fermi surface, λ comes out 7% lower. That is usually mostly the coarser mesh's own error, and no error bar. The full mesh's density of states is within 3% of the converged one. The phonons' own mesh wasn't refined. The phonons were calculated directly at none of the wavevectors that would double the primitive cell, so an instability there could be missed.", "The remaining notes are on the crystal's structure and ground state.", "The ground state's bands, in r²SCAN, touch or overlap only slightly, and that functional can close a real gap."], "on_the_method": {"known_error": "In our tests on 39 superconductors it gave 0.3 to 5.5 times the measured transition temperature, and typically 1.3 times, on 20 its λ was typically 1.5 times the value inferred from experiment, and a few metals that hardly superconduct, or don't, got transitions of up to 12 K. Those runs had passed the checks that this one failed."}}, "run_times": {"this_property": ["r²SCAN single point, 2 runs (14 atoms): 11 s (25 k-points) and 32 s (243 k-points) on 4 vCPUs (AMD EPYC).", "r²SCAN relaxation (14 atoms, 100 k-points, 2 steps): 11 s on 16 vCPUs (AMD EPYC).", "r²SCAN DFPT electron–phonon coupling with its ground state, Boltzmann resistivity and Eliashberg equations (14 atoms, 72 k-points, 9-point q-mesh, 1,944-point fine k- and q-mesh): 97 min on 60 vCPUs (Intel Xeon).", "Together these used 97 vCPU-hours."]}}